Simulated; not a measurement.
{"formula": "LiPb2YSe4", "space_group": "P2/m", "property": "spin–orbit splittings at the band edges", "method": {"name": "r²SCAN with spin–orbit coupling", "program": "dft", "known_error": "In our tests on 11 semiconductors with no atom heavier than tellurium, r²SCAN's split-off energies were typically 5% under the measured ones (in Carrier and Wei, arXiv:cond-mat/0403409), while its gaps are usually too narrow, and its spin splittings have had only one test against measurement (Sakano et al., arXiv:1205.3005)."}, "notes": ["The bands, and so the gap, were made self-consistent with spin–orbit coupling, with no atom moved.", "The crystal has an inversion, which with time reversal keeps every level twofold, so no band's spins are split.", "Coordinates of k are in the reciprocal axes of the conventional cell.", "The remaining notes are on the crystal's structure and ground state.", "Without spin–orbit coupling, the gap in r²SCAN+rVV10 of a compound of Pb, Bi or Po can be far wider than the real one, as it is in PbTe and Bi₂Te₃.", "With spin–orbit coupling a gap in r²SCAN+rVV10 is usually too narrow, so it needn't be nearer the real one than the gap without."], "structure": {"cell": {"a": 7.148, "b": 4.18, "c": 7.343, "beta": 108.61}, "sites": [["Li", "1a", 0, 0, 0], ["Pb", "1f", 0, 0.5, 0.5], ["Pb", "1g", 0.5, 0, 0.5], ["Y", "1e", 0.5, 0.5, 0], ["Se", "2m", 0.2557, 0, 0.7744], ["Se", "2n", 0.2445, 0.5, 0.2273]], "relaxed_in": "r²SCAN+rVV10", "starting_structure": "a calculated one from the Alexandria database"}, "values": {"r²SCAN_gap_without_the_coupling_eV": 1.31, "r²SCAN_gap_with_the_coupling_eV": 0.94, "valence_top_at": "zone-boundary point k = (0, 0, 0.5)", "conduction_bottom_at": "zone-boundary point k = (0.5, 0, 0)", "valence_spin_splitting_meV": 0, "valence_spin_splitting_coefficient_α_eV_Å": 0, "conduction_spin_splitting_meV": 0, "conduction_spin_splitting_coefficient_α_eV_Å": 0}, "ground_state": {"method": "r²SCAN+rVV10", "program": "dft", "energy_above_hull_meV_per_atom": 53, "magnetic_order": "none"}, "notes_on_the_results": {"notes": ["Without the coupling, neither edge is a threefold level that lies clear of the other bands, so no split-off energy is given."]}, "run_times": {"this_property": ["r²SCAN single point, 2 runs (8 atoms): 10 s (50 k-points) and 18 s (200 k-points) on 4 vCPUs (Intel Xeon).", "r²SCAN single point with band energies, 2 runs (8 atoms, 50 k-points): 17 s (bands at 33 k-points) and 31 s (bands at 114 k-points) on 4 vCPUs (Intel Xeon).", "r²SCAN+SOC single point with band energies (8 atoms, 50 k-points, with a search for the band edges over many further k-points): 13 s on 16 vCPUs (Intel Xeon).", "Together these used 8.5 vCPU-minutes."]}}